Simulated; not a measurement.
{"formula": "C20H20F6O4PS12", "space_group": "P-1", "property": "orbital make-up of the electronic states", "method": {"name": "r²SCAN+rVV10, with Löwdin's projections of the states", "program": "our DFT code", "known_error": "In our tests on 61 crystals, our DFT code and VASP agreed within 0.05 eV on a centre and 1 point on a share nine times in ten, but another choice of orbitals often changes a share by 10 to 60% of itself, and typically moves a centre by 0.1 eV, or by 0.3 for an early metal's d and 0.7 for a metal's p."}, "notes": ["Our DFT code projects the states on free atoms' orbitals, made orthogonal by Löwdin's method, and our own script averages over energy, so counts and shares are approximate.", "A shell's centre is the mean energy of the middle 80% of its filled states, over all its element's atoms, and its marks are the means around their 10% and 90% points. Its count includes its share of the bonds, so a formally empty shell has one too.", "Energies are from the Fermi level, and states are counted down to −12 eV. A shell may have gaps between its marks, so its centre is a mean and needn't be a level. Weight in a distant band can pull a mark far out, and the centre too.", "Densities of states are of both spins, and are converged to about 5%, except beside narrow peaks and in dips. Those at the Fermi level are averaged over about 0.1 eV, so beside a steep edge they take in its tail.", "The rest of the states lies in shells that aren't named, such as most elements' outer s, or in no orbital, as between the atoms."], "caution": "Some of these results are doubtful; see the notes after them.", "structure": {"cell": {"a": 5.662, "b": 8.867, "c": 15.851, "alpha": 101.98, "beta": 97.56, "gamma": 106.81}, "sites": [["C", "2i", 0.2915, 0.6058, 0.093], ["C", "2i", 0.3202, 0.4289, 0.1796], ["C", "2i", 0.3444, 0.9613, 0.2574], ["C", "2i", 0.3751, 0.369, 0.6416], ["C", "2i", 0.3702, 0.9733, 0.7257], ["C", "2i", 0.3938, 0.527, 0.3569], ["C", "2i", 0.3991, 0.5342, 0.8206], ["C", "2i", 0.4292, 0.3431, 0.903], ["C", "2i", 0.496, 0.162, 0.4158], ["C", "2i", 0.4956, 0.2539, 0.4964], ["H", "2i", 0.1919, 0.5007, 0.0369], ["H", "2i", 0.2209, 0.3244, 0.1229], ["H", "2i", 0.2174, 0.7045, 0.0877], ["H", "2i", 0.2568, 1.0273, 0.2194], ["H", "2i", 0.2852, 0.0572, 0.7028], ["H", "2i", 0.274, 0.8313, 0.225], ["H", "2i", 0.3289, 0.2356, 0.8483], ["H", "2i", 0.3489, 0.6452, 0.8261], ["H", "2i", 0.3037, 0.9475, 0.7845], ["H", "2i", 0.384, 0.3167, 0.964], ["P", "1a", 0, 0, 0], ["O", "2i", 0.2405, 0.5629, 0.1732], ["O", "2i", 0.3359, 0.4743, 0.892], ["S", "2i", 0.1854, 0.3856, 0.718], ["S", "2i", 0.2249, 0.3553, 0.2714], ["S", "2i", 0.2527, 0.9811, 0.3636], ["S", "2i", 0.246, 0.2016, 0.5499], ["S", "2i", 0.2521, 0.5748, 0.4453], ["S", "2i", 0.2632, 0.7819, 0.6405], ["F", "2i", 0.0271, 0.8274, 0.0099], ["F", "2i", 0.0714, 0.967, 0.9034], ["F", "2i", 0.2945, 0.0903, 0.0451]], "relaxed_in": "r²SCAN+rVV10", "starting_structure": "a measured one from the Crystallography Open Database"}, "values": {"filled_shells": {"C 2p": {"electrons_per_atom": 2.5, "centre_eV": -6.65, "lower_mark_eV": -9.6, "upper_mark_eV": -3.3}, "H 1s": {"electrons_per_atom": 0.6, "centre_eV": -6.79, "lower_mark_eV": -10.6, "upper_mark_eV": -3.5}, "P 3p": {"electrons_per_atom": 0.8, "centre_eV": -9.47, "lower_mark_eV": -9.6, "upper_mark_eV": -9.1}, "O 2p": {"electrons_per_atom": 4.2, "centre_eV": -5.29, "lower_mark_eV": -9.1, "upper_mark_eV": -2.2}, "S 3p": {"electrons_per_atom": 3.8, "centre_eV": -4.59, "lower_mark_eV": -8.5, "upper_mark_eV": -1.6}, "F 2p": {"electrons_per_atom": 5.4, "centre_eV": -6.2, "lower_mark_eV": -9.1, "upper_mark_eV": -4.4}}, "states_at_the_fermi_level_per_eV_per_atom": 0.088, "mean_states_per_eV_per_atom_in_ranges_from_the_fermi_level": {"−1.5 to 0 eV": 0.053, "−0.3 to 0 eV": 0.11, "0 to 0.3 eV": 0.054, "0 to 1.5 eV": 0.011}, "shares_at_the_fermi_level_percent": {"S 3p": 62, "C 2p": 34, "H 1s": 1, "the rest": 3}, "states_at_the_fermi_level_per_eV_per_atom_of_its_element": {"C 2p": 0.093, "H 1s": 0.002, "P 3p": 0.0, "O 2p": 0.004, "S 3p": 0.29, "F 2p": 0.0}}, "ground_state": {"method": "r²SCAN+rVV10", "program": "our DFT code", "energy_above_hull_meV_per_atom": 219, "magnetic_order": "none"}, "notes_on_the_results": {"notes": ["What a shell has below the lowest energy that is counted, as in the 2s bands of N, O and F, is left out, so its count can be short. That limit may run through a band here, so the marks and centres of H 1s may depend on it.", "Within 1.5 eV of the Fermi level the density of states, per eV and atom and averaged over about 0.1 eV, is highest (0.15) at −1.30 eV. It stays above half of that from −1.43 to −1.23 eV. Within 1.5 eV of the Fermi level it is lowest (0.000) at +1.10 eV.", "The remaining notes are on the crystal's structure and ground state.", "Its volume ends 5% smaller than in the measured structure from which it began. The calculation leaves out thermal and zero-point expansion.", "The ground state's Fermi level lies about 0.6 eV above a gap of about 0.7 eV, with 3 electrons between them for every 63 atoms, and about 0.2 eV below a gap of about 1.8 eV, with 1 hole between them for every 63 atoms. A functional without exact exchange, or a high symmetry, can spread out a carrier that the real crystal traps."]}, "run_times": {"this_property": ["Our DFT code, r²SCAN+rVV10 single point with density of states (63 atoms, 105 k-points, 480-point k-mesh for the density of states): 19 min on 16 vCPUs (Intel Xeon)."]}}